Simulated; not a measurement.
{"formula": "Y2O2S", "space_group": "P-3m1", "property": "point defect", "of": {"defect": "Zr on Y's site"}, "method": {"name": "HSE06 supercell at one k-point, with the atoms held where r²SCAN left them after a search in PBEsol, and corrected for its size", "program": "VASP 6.6.1, with our DFT code for the band gap and the permittivities, and pydefect 0.10.1 for the correction"}, "notes": ["Charges from +1 to −1 were calculated, in a supercell of 60 atoms whose images lie 10.1 Å apart. There, at one mean-value k-point, away from Γ, VASP relaxed eleven defect structures with PBEsol, and then, with r²SCAN, the best at each charge that the defect held. A relaxation stops, often at its first step in the second functional, once it is predicted to gain under 4 meV more in the first or 8 meV in the second, and that gain is counted. One that runs out of steps may have up to 50 meV left. The size correction (after Kumagai and Oba) uses a static permittivity of 13.1 to 13.6 by axis.", "VASP then ran HSE06 on four of the defect's structures and on the perfect cell, with the atoms held. Those are the states that were stable in r²SCAN or might become so, with any other spin that lay lowest in PBEsol but that neither of the two could hold, and the hybrid hasn't tested any other charge. The valence-band top is the perfect cell's highest level, moved by r²SCAN's step from its k-point to the true top, and the gap of 4.1 eV is HSE06's by our DFT code.", "Where Zr has a partly filled d or f shell, its levels are less sure, since its structures and spins come from semilocal functionals, and a hybrid too can misplace such a shell.", "Each charge's spin was chosen at a k-point that splits degenerate levels, and in PBEsol unless another came close there, so a higher one may be the true one. Only the nearest neighbours are listed, so longer bonds may be left out.", "The remaining notes are on the crystal's structure and ground state.", "The gap in r²SCAN is typically 20 to 30% too narrow, by our tests."], "caution": "Some of these results are doubtful; see the notes after them.", "structure": {"cell": {"a": 3.792, "c": 6.6}, "sites": [["Y", "2d", "1/3", "2/3", 0.2831], ["O", "2d", "1/3", "2/3", 0.6292], ["S", "1a", 0, 0, 0]], "relaxed_in": "r²SCAN", "starting_structure": "a calculated one from the Materials Project"}, "values": {"host_band_gap_eV": 4.14, "stable_charges": [1, 0, -1], "transition_levels": [{"charges": "+1/0", "above_valence_band_eV": 3.72, "below_conduction_band_eV": 0.42}, {"charges": "0/-1", "above_valence_band_eV": 3.94, "below_conduction_band_eV": 0.2}]}, "ground_state": {"method": "r²SCAN", "program": "our DFT code", "energy_above_hull_meV_per_atom": 0, "magnetic_order": "none"}, "notes_on_the_results": {"notes": ["As the Fermi level rises through the gap, the defect's charge goes from +1 to 0, then −1. (+1/0) lies 3.72 eV above the valence-band top and 0.42 eV below the conduction-band bottom. (0/−1) lies 3.94 eV above the valence-band top and 0.20 eV below the conduction-band bottom.", "Counting from the valence-band top, the study from r²SCAN's energies, in the same gap, has (+1/0) at 3.49 eV; (0/−1) unsettled at 4.12 eV. That study's energy at a charge of 0 isn't plain r²SCAN's, whose self-interaction tends to spread a carrier. The trapped electron's energy is taken from its orbital, as calculated in the same structure without that carrier.", "At a charge of +1, it has 4 O at 2.09 to 2.15 Å and 3 S at 2.86 Å, where Y had 4 O at 2.27 Å and 3 S at 2.88 Å. At a charge of 0, with one unpaired electron and 53% of the atoms' spin on one Zr, it has 4 O at 2.13 to 2.23 Å and 3 S at 2.77 to 2.95 Å, where Y had 4 O at 2.27 Å and 3 S at 2.88 Å. At a charge of −1, it has 4 O at 2.11 to 2.35 Å and 3 S at 2.75 to 3.01 Å, where Y had 4 O at 2.27 Å and 3 S at 2.88 Å, and lies 0.3 Å off the site.", "With self-interaction taken out, the study in r²SCAN traps an electron 0.65 eV from the conduction-band bottom, at a charge of 0. Methods can differ by half an eV or more on such a carrier, even on one structure.", "The charge 0 is stable by only 0.11 eV, which is within this method's error, so it may not be stable at all. HSE06 often makes so wide a gap too narrow, by a few tenths of an eV or, in the widest, by over 2 eV, so levels may lie further from one edge or both than is given, and one just inside the true gap may be missed."], "on_the_method": {"known_error": "Twenty donors' levels were 0.13 eV from measured ones on average, but the eight deeper than 0.1 eV were 0.3 off and the worst 1.2."}}, "run_times": {"this_property": ["Our DFT code, r²SCAN single point (5 atoms, 144 k-points): 5 s on 4 vCPUs (Intel Xeon).", "Our DFT code, HSE06 single point with band energies (5 atoms, 75 k-points, bands at 3 k-points): 10 s on 16 vCPUs (AMD EPYC).", "Our DFT code, r²SCAN single point with band energies (5 atoms, 288 k-points, bands at 4 k-points): 6 s on 4 vCPUs (AMD EPYC).", "Our DFT code, r²SCAN DFPT Γ-point phonons, permittivity and Born charges with their ground state (5 atoms, 144 k-points, further k-points of its own for the field's response): 19 s on 4 vCPUs (AMD EPYC).", "pydefect, finite-size charge corrections, 20 runs: 2 to 4 s each on 4 vCPUs (Intel Xeon), summing to 49 s.", "Its runs, timed or not, include those on the perfect crystal, and the semilocal search for the defect's structures."]}}